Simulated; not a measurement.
{"formula": "Ti5C4N", "space_group": "Immm", "property": "orbital make-up of the electronic states", "method": {"name": "r²SCAN, with Löwdin's projections of the states", "program": "our DFT code", "known_error": "In our tests on 61 crystals, our DFT code and VASP agreed within 0.05 eV on a centre and 1 point on a share nine times in ten, but another choice of orbitals often changes a share by 10 to 60% of itself, and typically moves a centre by 0.1 eV, or by 0.3 for an early metal's d and 0.7 for a metal's p."}, "notes": ["Our DFT code projects the states on free atoms' orbitals, made orthogonal by Löwdin's method, and our own script averages over energy, so counts and shares are approximate.", "A shell's centre is the mean energy of the middle 80% of its filled states, over all its element's atoms, and its marks are the means around their 10% and 90% points. Its count includes its share of the bonds, so a formally empty shell has one too.", "What a shell has below the lowest energy that is counted, as in the 2s bands of N, O and F, is left out, so its count can be short.", "Energies are from the Fermi level, and states are counted down to −12 eV. A shell may have gaps between its marks, so its centre is a mean and needn't be a level. Weight in a distant band can pull a mark far out, and the centre too.", "Densities of states are of both spins, and are converged to about 5%, except beside narrow peaks and in dips. Those at the Fermi level are averaged over about 0.1 eV, so beside a steep edge they take in its tail.", "The rest of the states lies in shells that aren't named, such as most elements' outer s, or in no orbital, as between the atoms. Most metals' empty p shells aren't projected on, so their neighbours' counts and shares take in part of that weight."], "structure": {"cell": {"a": 3.045, "b": 4.307, "c": 15.236}, "sites": [["Ti", "2a", 0, 0, 0], ["Ti", "4i", 0, 0, 0.1999], ["Ti", "4i", 0, 0, 0.3991], ["C", "4j", 0.5, 0, 0.0992], ["C", "4j", 0.5, 0, 0.3014], ["N", "2d", 0.5, 0, 0.5]], "relaxed_in": "r²SCAN", "starting_structure": "a calculated one from the Alexandria database"}, "values": {"filled_shells": {"Ti 3d": {"electrons_per_atom": 2.6, "centre_eV": -3.56, "lower_mark_eV": -8.2, "upper_mark_eV": -1.5}, "C 2p": {"electrons_per_atom": 3.4, "centre_eV": -3.42, "lower_mark_eV": -5.3, "upper_mark_eV": -1.7}, "N 2p": {"electrons_per_atom": 4.2, "centre_eV": -4.79, "lower_mark_eV": -6.0, "upper_mark_eV": -2.7}}, "states_at_the_fermi_level_per_eV_per_atom": 0.18, "mean_states_per_eV_per_atom_in_ranges_from_the_fermi_level": {"−1.5 to 0 eV": 0.15, "−0.3 to 0 eV": 0.16, "0 to 0.3 eV": 0.21, "0 to 1.5 eV": 0.37}, "shares_at_the_fermi_level_percent": {"Ti 3d": 68, "C 2p": 25, "N 2p": 4, "the rest": 3}, "states_at_the_fermi_level_per_eV_per_atom_of_its_element": {"Ti 3d": 0.24, "C 2p": 0.12, "N 2p": 0.081}}, "ground_state": {"method": "r²SCAN", "program": "our DFT code", "energy_above_hull_meV_per_atom": 0, "magnetic_order": "none"}, "notes_on_the_results": {"notes": ["Within 1.5 eV of the Fermi level the density of states, per eV and atom and averaged over about 0.1 eV, is highest (0.57) at the upper end of that range. Within 1.5 eV of the Fermi level it is lowest (0.11) at −0.75 eV."]}, "run_times": {"this_property": ["Our DFT code, r²SCAN single point with density of states (10 atoms, 12×12×12 k-mesh, 22×22×22 k-mesh for the density of states): 26 s on 16 vCPUs (AMD EPYC)."]}}